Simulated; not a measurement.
{"material": "amorphous SiO₂ on GaAs", "family": "amorphous insulators on silicon, germanium and other cubic channels", "design": {"channel": "GaAs", "host": "Si", "guest": null, "share": 0.3, "nitrogen": 0}, "what": "one periodic stack of amorphous SiO₂ and GaAs(001), with two interfaces", "formula": "Ga48As40O110Si49", "method": "A stack is periodic, with two abrupt interfaces on GaAs(001), and has no native oxide, interlayer, hydrogen or fixed charge. Both of the channel's faces end in Ga. The insulator has just enough extra anions to take the electrons of the faces' cut bonds. The insulator was melted and quenched between the faces by the learned potential PET-MAD, with every mass set to 25 u, under restraints that keep the channel whole, its back bonds free of anions, the anions apart and the film unpolarised. Then r²SCAN relaxed it for up to about eight steps at one k-point, with the channel's inner planes held, and lined up the two sides by the potentials at their atoms. The insulator's edges are medians over 6 cells of the glass alone, which PET-MAD quenched and r²SCAN relaxed. They are from PBE0 with 1/ε∞ of exact exchange, in one snapshot of PET-MAD's zero-point and 300 K vibrations. The channel's edges are HSE06's at r²SCAN's lattice, with the valence edge raised as spin–orbit coupling raises r²SCAN's. The code is our DFT code, but for the channel's lattice and spin–orbit shift and the glass's ε∞, which are VASP's.", "check_against_measurements": {"summary": "This method failed its check, against internal photoemission from one group on 12 channels and photoemission from seven groups on silicon. Between channels, a change in the insulator's conduction edge over the channel's valence edge was 0.68 eV off (root mean square), where 0.5 was allowed and predicting no change gives 0.70. A change of insulator was 0.69 eV off for electrons, against 0.64, and 0.87 for holes, against 0.92. Without silica, both were about twice as far off as predicting no change. Against internal photoemission, the conduction edges of insulators other than silica lay 0.5 eV too low on silicon, on average, and 0.5 eV too high on germanium. Barriers for holes were 0.7 eV too high on average, and Al₂O₃'s and HfO₂'s on silicon 0.9 to 2.3 eV too high. Nine of the alloy channels weren't compared, SiGe among them. The channel's gap, which the barrier for electrons subtracts, is unchecked, as are the density, the permittivity and the bonds.", "properties": {}}, "caveats": ["The potential feels no long-range field, and it sets where the ions near the interface end up, and so the interface's dipole. Melting eight pairs again in r²SCAN moved their mean barriers by up to 0.7 eV, and the standard errors leave that out.", "A stack has a gap if r²SCAN gives it over 0.3 eV at its one k-point. The others are averaged in, and the mean is unsound if they are the majority.", "By our own rule, a cell is partly crystallised if its cations' strongest Bragg peak is over half a perfect crystal's. Glassy ones have 0.15 to 0.4 of it, and some lie between.", "The hybrid's gaps of these glasses can miss those of real films by about 2 eV either way. Silica's is 9.9 eV against a measured 8.9 (Afanas'ev and Stesmans, 2000)."], "this_stack": {"electron_barrier_ev": 3.389, "hole_barrier_ev": 5.21, "r2scan_gap_at_one_k_point_ev": 1.501}, "mean_of_all_stacks": {"electron_barrier_ev": 3.263, "hole_barrier_ev": 5.335, "percent_with_a_gap": 100.0}, "partly_crystallised": false, "strongest_bragg_peak_of_the_cations": 0.196, "mean_atom_of_the_channel_faces": {"bonds_to_insulator_anions": 1.75, "bonds_to_insulator_cations": 0.062, "bonds_along_the_face": 0.0, "share_with_under_four_bonds": 0.312}, "largest_force_left_ev_angstrom": 0.06, "quench_ps": 13.8, "structure_from_learned_potential": {"lattice_angstrom": [[11.336, 0.0, 0.0], [0.0, 11.336, 0.0], [0.0, 0.0, 33.5]], "sites_fractional": [["Ga", 0.0225, 0.0119, 0.4117], ["Ga", 0.269, 0.2883, 0.4183], ["Ga", 0.9691, 0.5372, 0.4291], ["Ga", 0.293, 0.7636, 0.4276], ["Ga", 0.4733, 0.0031, 0.4344], ["Ga", 0.7124, 0.211, 0.43], ["Ga", 0.5365, 0.5226, 0.4293], ["Ga", 0.7139, 0.7364, 0.4054], ["As", 0.1108, 0.3955, 0.3863], ["As", 0.3749, 0.1311, 0.3833], ["As", 0.1402, 0.8652, 0.3805], ["As", 0.3834, 0.6164, 0.3841], ["As", 0.6235, 0.3656, 0.3851], ["As", 0.8674, 0.1277, 0.3829], ["As", 0.6111, 0.8983, 0.3791], ["As", 0.8765, 0.6368, 0.3748], ["Ga", 0.0007, 0.2571, 0.341], ["Ga", 0.253, 0.003, 0.3389], ["Ga", 0.0076, 0.7572, 0.3363], ["Ga", 0.2507, 0.5016, 0.3409], ["Ga", 0.5006, 0.2527, 0.3393], ["Ga", 0.7508, 0.9993, 0.3378], ["Ga", 0.4986, 0.7507, 0.3401], ["Ga", 0.748, 0.4929, 0.3397], ["As", 0.125, 0.125, 0.2961], ["As", 0.375, 0.375, 0.2961], ["As", 0.125, 0.625, 0.2961], ["As", 0.375, 0.875, 0.2961], ["As", 0.625, 0.125, 0.2961], ["As", 0.875, 0.375, 0.2961], ["As", 0.625, 0.625, 0.2961], ["As", 0.875, 0.875, 0.2961], ["Ga", 0.0, 0.0, 0.2538], ["Ga", 0.25, 0.25, 0.2538], ["Ga", 0.0, 0.5, 0.2538], ["Ga", 0.25, 0.75, 0.2538], ["Ga", 0.5, 0.0, 0.2538], ["Ga", 0.75, 0.25, 0.2538], ["Ga", 0.5, 0.5, 0.2538], ["Ga", 0.75, 0.75, 0.2538], ["As", 0.125, 0.375, 0.2115], ["As", 0.375, 0.125, 0.2115], ["As", 0.125, 0.875, 0.2115], ["As", 0.375, 0.625, 0.2115], ["As", 0.625, 0.375, 0.2115], ["As", 0.875, 0.125, 0.2115], ["As", 0.625, 0.875, 0.2115], ["As", 0.875, 0.625, 0.2115], ["Ga", 0.0, 0.25, 0.1692], ["Ga", 0.25, 0.0, 0.1692], ["Ga", 0.0, 0.75, 0.1692], ["Ga", 0.25, 0.5, 0.1692], ["Ga", 0.5, 0.25, 0.1692], ["Ga", 0.75, 0.0, 0.1692], ["Ga", 0.5, 0.75, 0.1692], ["Ga", 0.75, 0.5, 0.1692], ["As", 0.125, 0.125, 0.1269], ["As", 0.375, 0.375, 0.1269], ["As", 0.125, 0.625, 0.1269], ["As", 0.375, 0.875, 0.1269], ["As", 0.625, 0.125, 0.1269], ["As", 0.875, 0.375, 0.1269], ["As", 0.625, 0.625, 0.1269], ["As", 0.875, 0.875, 0.1269], ["Ga", 0.9907, 0.0124, 0.0871], ["Ga", 0.2523, 0.2468, 0.0842], ["Ga", 0.9992, 0.5038, 0.0866], ["Ga", 0.2537, 0.747, 0.0878], ["Ga", 0.5044, 0.0024, 0.0827], ["Ga", 0.7519, 0.2473, 0.0838], ["Ga", 0.5071, 0.4974, 0.0846], ["Ga", 0.7498, 0.7501, 0.084], ["As", 0.1225, 0.3824, 0.0451], ["As", 0.3879, 0.1406, 0.0394], ["As", 0.1277, 0.8882, 0.0539], ["As", 0.3872, 0.6354, 0.0452], ["As", 0.6307, 0.3715, 0.0415], ["As", 0.8864, 0.1387, 0.0392], ["As", 0.6369, 0.8783, 0.0408], ["As", 0.8849, 0.6282, 0.0408], ["Ga", 0.9986, 0.2861, 0.9957], ["Ga", 0.2579, 0.001, 0.0107], ["Ga", 0.0414, 0.7467, 0.011], ["Ga", 0.2846, 0.4793, 0.0136], ["Ga", 0.4894, 0.2899, 0.9917], ["Ga", 0.7671, 0.0061, 0.9988], ["Ga", 0.4863, 0.779, 0.0007], ["Ga", 0.7673, 0.4875, 0.0022], ["Si", 0.9882, 0.0173, 0.6282], ["O", 0.6372, 0.0873, 0.9835], ["O", 0.8511, 0.4399, 0.4434], ["Si", 0.4343, 0.7637, 0.6095], ["Si", 0.0378, 0.6147, 0.5703], ["Si", 0.6276, 0.2841, 0.7604], ["O", 0.2914, 0.0502, 0.6591], ["Si", 0.6615, 0.4886, 0.8704], ["O", 0.0877, 0.2876, 0.5649], ["O", 0.9333, 0.5597, 0.6609], ["O", 0.0062, 0.6279, 0.4714], ["Si", 0.0365, 0.4794, 0.641], ["O", 0.4623, 0.7729, 0.7988], ["Si", 0.6093, 0.5419, 0.5161], ["O", 0.5493, 0.5001, 0.5588], ["O", 0.3849, 0.0469, 0.5564], ["O", 0.2794, 0.821, 0.9138], ["O", 0.7266, 0.6594, 0.6403], ["Si", 0.0892, 0.3872, 0.7213], ["O", 0.3736, 0.2681, 0.5291], ["O", 0.4047, 0.8377, 0.52], ["O", 0.095, 0.7107, 0.5409], ["O", 0.3129, 0.1664, 0.7291], ["Si", 0.0627, 0.2557, 0.9109], ["Si", 0.1644, 0.8777, 0.7375], ["O", 0.4903, 0.0612, 0.7006], ["O", 0.7055, 0.5339, 0.826], ["Si", 0.7774, 0.6533, 0.8153], ["O", 0.8594, 0.9809, 0.9549], ["O", 0.0263, 0.8585, 0.4857], ["O", 0.567, 0.3265, 0.7191], ["Si", 0.4651, 0.3185, 0.6258], ["O", 0.76, 0.3377, 0.7659], ["Si", 0.1899, 0.5251, 0.7927], ["O", 0.0474, 0.7997, 0.7483], ["O", 0.5887, 0.376, 0.6428], ["O", 0.127, 0.9478, 0.871], ["O", 0.1594, 0.2397, 0.876], ["O", 0.9138, 0.0032, 0.6704], ["O", 0.6418, 0.7209, 0.7134], ["O", 0.9893, 0.8312, 0.8221], ["O", 0.2021, 0.8636, 0.6917], ["Si", 0.5413, 0.8104, 0.5318], ["Si", 0.1889, 0.154, 0.7527], ["O", 0.1679, 0.3636, 0.499], ["O", 0.4209, 0.8529, 0.4336], ["O", 0.2102, 0.9591, 0.5156], ["O", 0.355, 0.9935, 0.8664], ["O", 0.9536, 0.4209, 0.7324], ["Si", 0.6532, 0.0518, 0.5035], ["Si", 0.0536, 0.3719, 0.5272], ["O", 0.0867, 0.0679, 0.4569], ["O", 0.7882, 0.0522, 0.5194], ["O", 0.1083, 0.2661, 0.9568], ["Si", 0.312, 0.3733, 0.5039], ["Si", 0.2579, 0.8902, 0.8722], ["O", 0.5396, 0.316, 0.7959], ["O", 0.147, 0.0161, 0.7506], ["Si", 0.9969, 0.8902, 0.8659], ["O", 0.737, 0.1322, 0.9122], ["O", 0.6003, 0.6864, 0.5197], ["O", 0.1017, 0.6333, 0.8025], ["O", 0.743, 0.4869, 0.5139], ["O", 0.9181, 0.5852, 0.9239], ["O", 0.6362, 0.14, 0.7587], ["Si", 0.2187, 0.2898, 0.8353], ["Si", 0.8702, 0.7068, 0.9039], ["O", 0.9946, 0.3785, 0.9006], ["Si", 0.8604, 0.0585, 0.9141], ["O", 0.7796, 0.291, 0.6893], ["O", 0.2695, 0.7863, 0.8398], ["O", 0.2678, 0.8143, 0.763], ["O", 0.8177, 0.8693, 0.7292], ["O", 0.3497, 0.362, 0.4572], ["O", 0.3862, 0.423, 0.6077], ["O", 0.3989, 0.2564, 0.6635], ["O", 0.9334, 0.3331, 0.5058], ["O", 0.6117, 0.6015, 0.8945], ["O", 0.6987, 0.7513, 0.7912], ["Si", 0.8874, 0.0738, 0.5522], ["Si", 0.517, 0.9015, 0.7992], ["Si", 0.8698, 0.6653, 0.6364], ["O", 0.0321, 0.1533, 0.6277], ["Si", 0.9876, 0.2547, 0.5972], ["O", 0.5438, 0.2495, 0.9428], ["O", 0.6474, 0.6363, 0.4377], ["O", 0.5608, 0.3908, 0.8675], ["O", 0.4438, 0.0142, 0.7803], ["Si", 0.084, 0.9869, 0.4967], ["O", 0.1737, 0.9702, 0.965], ["O", 0.8781, 0.3969, 0.9693], ["O", 0.5674, 0.9373, 0.8422], ["O", 0.9107, 0.7814, 0.6612], ["O", 0.8737, 0.2026, 0.5737], ["O", 0.6342, 0.0736, 0.4546], ["O", 0.8877, 0.9792, 0.8742], ["O", 0.7595, 0.7477, 0.9312], ["Si", 0.8199, 0.3876, 0.7243], ["Si", 0.5387, 0.0477, 0.7447], ["O", 0.7258, 0.486, 0.7058], ["O", 0.9153, 0.6652, 0.5906], ["O", 0.5056, 0.7389, 0.6514], ["O", 0.384, 0.6443, 0.5897], ["O", 0.3229, 0.8448, 0.6228], ["O", 0.3736, 0.3948, 0.9824], ["O", 0.8887, 0.649, 0.7848], ["O", 0.7685, 0.43, 0.8962], ["Si", 0.2317, 0.8406, 0.9579], ["O", 0.9834, 0.7924, 0.9017], ["Si", 0.8131, 0.3887, 0.4863], ["O", 0.3162, 0.5949, 0.7955], ["O", 0.822, 0.6964, 0.8586], ["O", 0.7015, 0.8804, 0.6634], ["Si", 0.4558, 0.17, 0.5503], ["O", 0.2007, 0.1957, 0.7991], ["O", 0.0125, 0.059, 0.5304], ["O", 0.5255, 0.4873, 0.482], ["O", 0.5352, 0.8201, 0.581], ["O", 0.1189, 0.4241, 0.676], ["O", 0.6695, 0.5652, 0.9699], ["O", 0.402, 0.0512, 0.4807], ["O", 0.6072, 0.9151, 0.7576], ["O", 0.5816, 0.1461, 0.5296], ["O", 0.1745, 0.4669, 0.7492], ["O", 0.4922, 0.2166, 0.5945], ["Si", 0.0071, 0.7305, 0.7883], ["Si", 0.3507, 0.9706, 0.5162], ["Si", 0.6407, 0.6646, 0.937], ["Si", 0.614, 0.1269, 0.9378], ["O", 0.1008, 0.2474, 0.7311], ["Si", 0.2327, 0.9229, 0.6485], ["O", 0.6169, 0.9161, 0.5124], ["O", 0.1683, 0.421, 0.8249], ["O", 0.3444, 0.8595, 0.9905], ["Si", 0.4928, 0.0308, 0.8702], ["Si", 0.7019, 0.8037, 0.7461], ["O", 0.7305, 0.2755, 0.4785], ["Si", 0.3709, 0.1356, 0.6859], ["Si", 0.888, 0.4461, 0.9213], ["O", 0.3556, 0.3116, 0.8444], ["O", 0.5312, 0.7423, 0.9512], ["Si", 0.4945, 0.2943, 0.8407], ["O", 0.3278, 0.4893, 0.5328], ["O", 0.5228, 0.1611, 0.8546], ["O", 0.5331, 0.025, 0.9161], ["Si", 0.0886, 0.7268, 0.4914], ["O", 0.1094, 0.5632, 0.6101], ["O", 0.2184, 0.7232, 0.4729], ["O", 0.1068, 0.9379, 0.6268], ["O", 0.9663, 0.1526, 0.913], ["Si", 0.4118, 0.515, 0.5711], ["Si", 0.8371, 0.8884, 0.6804], ["O", 0.0181, 0.4994, 0.5441], ["Si", 0.6573, 0.3724, 0.6839], ["O", 0.8989, 0.9858, 0.5916], ["Si", 0.6403, 0.748, 0.6646], ["Si", 0.3234, 0.7374, 0.7985], ["O", 0.9606, 0.3732, 0.6217], ["O", 0.1501, 0.7289, 0.9723]]}, "structure_after_r2scan": {"lattice_angstrom": [[11.336, 0.0, 0.0], [0.0, 11.336, 0.0], [0.0, 0.0, 33.5]], "sites_fractional": [["Ga", 0.015, 0.0046, 0.4108], ["Ga", 0.2642, 0.2813, 0.417], ["Ga", 0.9679, 0.5241, 0.428], ["Ga", 0.2842, 0.7581, 0.426], ["Ga", 0.4671, 0.9951, 0.432], ["Ga", 0.7039, 0.2034, 0.4279], ["Ga", 0.5309, 0.518, 0.4263], ["Ga", 0.7153, 0.7349, 0.4039], ["As", 0.1085, 0.3901, 0.3855], ["As", 0.3728, 0.129, 0.3823], ["As", 0.1364, 0.8626, 0.3797], ["As", 0.3781, 0.6121, 0.383], ["As", 0.621, 0.3617, 0.3837], ["As", 0.8646, 0.1255, 0.3825], ["As", 0.6115, 0.8956, 0.378], ["As", 0.8773, 0.6325, 0.3748], ["Ga", 0.9987, 0.2537, 0.3406], ["Ga", 0.251, 0.0013, 0.3387], ["Ga", 0.005, 0.7545, 0.3359], ["Ga", 0.2479, 0.4983, 0.3402], ["Ga", 0.4984, 0.2507, 0.3384], ["Ga", 0.7504, 0.9982, 0.3373], ["Ga", 0.4958, 0.7479, 0.3404], ["Ga", 0.7464, 0.4915, 0.3397], ["As", 0.125, 0.125, 0.2961], ["As", 0.375, 0.375, 0.2961], ["As", 0.125, 0.625, 0.2961], ["As", 0.375, 0.875, 0.2961], ["As", 0.625, 0.125, 0.2961], ["As", 0.875, 0.375, 0.2961], ["As", 0.625, 0.625, 0.2961], ["As", 0.875, 0.875, 0.2961], ["Ga", 0.0, 0.0, 0.2538], ["Ga", 0.25, 0.25, 0.2538], ["Ga", 0.0, 0.5, 0.2538], ["Ga", 0.25, 0.75, 0.2538], ["Ga", 0.5, 0.0, 0.2538], ["Ga", 0.75, 0.25, 0.2538], ["Ga", 0.5, 0.5, 0.2538], ["Ga", 0.75, 0.75, 0.2538], ["As", 0.125, 0.375, 0.2115], ["As", 0.375, 0.125, 0.2115], ["As", 0.125, 0.875, 0.2115], ["As", 0.375, 0.625, 0.2115], ["As", 0.625, 0.375, 0.2115], ["As", 0.875, 0.125, 0.2115], ["As", 0.625, 0.875, 0.2115], ["As", 0.875, 0.625, 0.2115], ["Ga", 0.0, 0.25, 0.1692], ["Ga", 0.25, 0.0, 0.1692], ["Ga", 0.0, 0.75, 0.1692], ["Ga", 0.25, 0.5, 0.1692], ["Ga", 0.5, 0.25, 0.1692], ["Ga", 0.75, 0.0, 0.1692], ["Ga", 0.5, 0.75, 0.1692], ["Ga", 0.75, 0.5, 0.1692], ["As", 0.125, 0.125, 0.1269], ["As", 0.375, 0.375, 0.1269], ["As", 0.125, 0.625, 0.1269], ["As", 0.375, 0.875, 0.1269], ["As", 0.625, 0.125, 0.1269], ["As", 0.875, 0.375, 0.1269], ["As", 0.625, 0.625, 0.1269], ["As", 0.875, 0.875, 0.1269], ["Ga", 0.991, 0.0109, 0.0866], ["Ga", 0.2519, 0.2463, 0.0836], ["Ga", 0.9999, 0.5025, 0.0858], ["Ga", 0.2524, 0.7476, 0.0874], ["Ga", 0.504, 0.0009, 0.0821], ["Ga", 0.7502, 0.2471, 0.0837], ["Ga", 0.5062, 0.4968, 0.0845], ["Ga", 0.7504, 0.7482, 0.0839], ["As", 0.1202, 0.3786, 0.043], ["As", 0.3851, 0.1377, 0.0376], ["As", 0.1272, 0.887, 0.0518], ["As", 0.3821, 0.6312, 0.0443], ["As", 0.6242, 0.3666, 0.0405], ["As", 0.8797, 0.1327, 0.0384], ["As", 0.6319, 0.8708, 0.0398], ["As", 0.883, 0.6256, 0.0393], ["Ga", 0.9926, 0.2757, 0.9958], ["Ga", 0.2559, 0.998, 0.0071], ["Ga", 0.0386, 0.7452, 0.0093], ["Ga", 0.2818, 0.4761, 0.0109], ["Ga", 0.482, 0.2859, 0.9893], ["Ga", 0.7595, 0.9985, 0.9977], ["Ga", 0.4813, 0.7701, 0.9992], ["Ga", 0.7639, 0.4811, 0.0022], ["Si", 0.9771, 0.0024, 0.6279], ["O", 0.6261, 0.0719, 0.981], ["O", 0.8462, 0.4301, 0.4415], ["Si", 0.4248, 0.7499, 0.609], ["Si", 0.0316, 0.5978, 0.5711], ["Si", 0.6043, 0.2689, 0.7602], ["O", 0.2776, 0.0331, 0.6585], ["Si", 0.6563, 0.4709, 0.8696], ["O", 0.0725, 0.2745, 0.5643], ["O", 0.9293, 0.5461, 0.6618], ["O", 0.0058, 0.6114, 0.4709], ["Si", 0.0277, 0.4607, 0.642], ["O", 0.4511, 0.7504, 0.7984], ["Si", 0.5991, 0.5337, 0.5141], ["O", 0.5394, 0.4884, 0.5563], ["O", 0.3778, 0.0308, 0.554], ["O", 0.2703, 0.8099, 0.9105], ["O", 0.7219, 0.6458, 0.64], ["Si", 0.0773, 0.3636, 0.7223], ["O", 0.3533, 0.2517, 0.5288], ["O", 0.3933, 0.8241, 0.5161], ["O", 0.0937, 0.6897, 0.541], ["O", 0.3068, 0.1493, 0.7286], ["Si", 0.0489, 0.2399, 0.9105], ["Si", 0.1565, 0.8561, 0.737], ["O", 0.4781, 0.0381, 0.6993], ["O", 0.6968, 0.5156, 0.8244], ["Si", 0.7674, 0.6359, 0.8147], ["O", 0.8493, 0.9723, 0.9528], ["O", 0.0156, 0.8411, 0.4871], ["O", 0.5505, 0.31, 0.7175], ["Si", 0.4556, 0.3006, 0.6247], ["O", 0.7387, 0.3178, 0.7657], ["Si", 0.1749, 0.5055, 0.7936], ["O", 0.0389, 0.7804, 0.7482], ["O", 0.5803, 0.3552, 0.6414], ["O", 0.1131, 0.9367, 0.8683], ["O", 0.144, 0.2173, 0.8753], ["O", 0.9054, 0.9893, 0.6705], ["O", 0.6349, 0.7065, 0.7129], ["O", 0.9761, 0.8169, 0.8208], ["O", 0.1849, 0.8454, 0.6903], ["Si", 0.5285, 0.8006, 0.5301], ["Si", 0.185, 0.1335, 0.7537], ["O", 0.1522, 0.3551, 0.4987], ["O", 0.4146, 0.8458, 0.426], ["O", 0.1977, 0.9481, 0.5163], ["O", 0.3397, 0.9824, 0.8618], ["O", 0.9396, 0.3908, 0.7322], ["Si", 0.6408, 0.0432, 0.502], ["Si", 0.0376, 0.3598, 0.5271], ["O", 0.0741, 0.0515, 0.4575], ["O", 0.7733, 0.0431, 0.5197], ["O", 0.0956, 0.2398, 0.9561], ["Si", 0.2959, 0.3601, 0.504], ["Si", 0.2436, 0.879, 0.8695], ["O", 0.5126, 0.306, 0.794], ["O", 0.1455, 0.9949, 0.7508], ["Si", 0.9835, 0.8776, 0.8646], ["O", 0.7165, 0.1116, 0.9081], ["O", 0.5906, 0.6784, 0.5177], ["O", 0.0855, 0.613, 0.8029], ["O", 0.7335, 0.481, 0.5111], ["O", 0.9111, 0.5734, 0.9233], ["O", 0.6107, 0.1248, 0.759], ["Si", 0.2092, 0.2705, 0.8366], ["Si", 0.8611, 0.6926, 0.9031], ["O", 0.9929, 0.3695, 0.9013], ["Si", 0.844, 0.0465, 0.9117], ["O", 0.7639, 0.2649, 0.6897], ["O", 0.2515, 0.7779, 0.8357], ["O", 0.263, 0.7856, 0.7585], ["O", 0.8067, 0.8573, 0.73], ["O", 0.338, 0.3513, 0.4578], ["O", 0.3794, 0.4072, 0.6066], ["O", 0.3887, 0.2349, 0.6613], ["O", 0.9198, 0.3204, 0.5044], ["O", 0.6032, 0.5846, 0.8924], ["O", 0.6871, 0.7355, 0.7914], ["Si", 0.8729, 0.0604, 0.5528], ["Si", 0.503, 0.8803, 0.7991], ["Si", 0.8656, 0.6519, 0.6378], ["O", 0.0214, 0.138, 0.6266], ["Si", 0.9745, 0.2408, 0.5973], ["O", 0.5338, 0.2385, 0.9406], ["O", 0.6434, 0.6296, 0.4325], ["O", 0.5587, 0.3702, 0.8656], ["O", 0.4243, 0.9873, 0.7787], ["Si", 0.0705, 0.971, 0.4974], ["O", 0.1728, 0.9648, 0.9609], ["O", 0.872, 0.3855, 0.9689], ["O", 0.5526, 0.9201, 0.8416], ["O", 0.9041, 0.7677, 0.6629], ["O", 0.8602, 0.1897, 0.5738], ["O", 0.6267, 0.0647, 0.4529], ["O", 0.874, 0.9661, 0.872], ["O", 0.7477, 0.735, 0.9283], ["Si", 0.805, 0.3617, 0.7247], ["Si", 0.5201, 0.0271, 0.7446], ["O", 0.7173, 0.4626, 0.704], ["O", 0.9139, 0.6554, 0.5923], ["O", 0.5012, 0.7255, 0.6497], ["O", 0.3761, 0.6301, 0.5891], ["O", 0.3117, 0.8285, 0.6225], ["O", 0.3693, 0.3932, 0.9785], ["O", 0.8752, 0.6347, 0.7824], ["O", 0.7668, 0.4153, 0.8941], ["Si", 0.229, 0.8338, 0.9556], ["O", 0.9726, 0.7801, 0.9002], ["Si", 0.8029, 0.3809, 0.4842], ["O", 0.3011, 0.575, 0.796], ["O", 0.8168, 0.6768, 0.8573], ["O", 0.6954, 0.8662, 0.6628], ["Si", 0.4421, 0.1572, 0.5486], ["O", 0.2006, 0.1773, 0.7995], ["O", 0.9965, 0.0436, 0.5302], ["O", 0.5168, 0.4842, 0.4789], ["O", 0.5197, 0.8101, 0.579], ["O", 0.1069, 0.4, 0.6767], ["O", 0.6689, 0.5452, 0.9656], ["O", 0.3835, 0.035, 0.4771], ["O", 0.5943, 0.8979, 0.7574], ["O", 0.5642, 0.1403, 0.5249], ["O", 0.158, 0.4486, 0.7497], ["O", 0.483, 0.202, 0.5922], ["Si", 0.9948, 0.7134, 0.7883], ["Si", 0.3382, 0.9572, 0.514], ["Si", 0.6323, 0.6479, 0.9353], ["Si", 0.5984, 0.1129, 0.9363], ["O", 0.0943, 0.2243, 0.7318], ["Si", 0.2193, 0.9058, 0.6479], ["O", 0.6021, 0.908, 0.5105], ["O", 0.1556, 0.399, 0.8247], ["O", 0.3434, 0.8548, 0.9867], ["Si", 0.4772, 0.0173, 0.8683], ["Si", 0.692, 0.7888, 0.7466], ["O", 0.7166, 0.271, 0.4758], ["Si", 0.3606, 0.1161, 0.6851], ["Si", 0.8825, 0.4338, 0.9216], ["O", 0.344, 0.2978, 0.8478], ["O", 0.5226, 0.7236, 0.9501], ["Si", 0.4817, 0.2794, 0.8403], ["O", 0.3176, 0.4757, 0.5325], ["O", 0.5115, 0.1433, 0.8495], ["O", 0.5103, 0.0159, 0.9147], ["Si", 0.0838, 0.712, 0.4919], ["O", 0.1027, 0.5394, 0.6099], ["O", 0.2115, 0.7178, 0.4715], ["O", 0.0954, 0.9225, 0.6247], ["O", 0.9419, 0.1483, 0.9085], ["Si", 0.4032, 0.501, 0.5704], ["Si", 0.8291, 0.8749, 0.6815], ["O", 0.9994, 0.4862, 0.5443], ["Si", 0.6453, 0.3503, 0.6832], ["O", 0.8844, 0.9722, 0.5919], ["Si", 0.6348, 0.7339, 0.6643], ["Si", 0.3114, 0.7175, 0.7974], ["O", 0.9471, 0.3583, 0.6222], ["O", 0.1465, 0.7234, 0.9704]]}, "definitions": "The barrier for holes is the channel's valence edge less the insulator's, and that for electrons is the insulator's conduction edge less the channel's. By our own rule, the glass's valence edge passes over one filled level for every 20 anions, which in oxides usually puts it 0.2 to 0.7 eV under the highest, and with nitrogen can put it further. Its conduction edge passes over up to as many empty levels that are spread over fewer than ten atoms.", "run_times": ["r²SCAN and HSE06 on the channel's crystal in our DFT code (8 atoms): 46 s on 16 vCPUs (Intel Xeon).", "melt, quench and vibrations of the glass with PET-MAD, 6 runs (117 atoms): 2,438 to 2,602 s each on 4 vCPUs (AMD EPYC).", "r²SCAN relaxation of the glass in our DFT code, 6 runs (117 atoms): 114 to 294 s each on 16 vCPUs (AMD EPYC, Intel Xeon).", "levels of the glass in our DFT code, once with HSE06 and twice with dielectric-dependent PBE0, 6 runs (117 atoms): 205 to 374 s each on 16 vCPUs (AMD EPYC, Intel Xeon).", "melt and quench of the insulator on the channel with PET-MAD, 10 runs (247 atoms): 552 to 1,464 s each on 16 vCPUs (AMD EPYC, Intel Xeon).", "r²SCAN relaxation of the stack in our DFT code, 10 runs (247 atoms): 171 to 508 s each on 16 vCPUs (AMD EPYC, Intel Xeon)."]}